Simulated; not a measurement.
{"property": "hyperfine couplings of a paramagnetic defect, as ESR and ENDOR would see them", "host": "α-quartz SiO₂", "formula": "SiO2", "defect": "Ge on a site of Si next to Mg on a site of Si", "symbol": "Ge_Si–Mg_Si", "charge": -1, "spin_S": "1/2", "method": "Every coupling is calculated by DFT, and not measured, in the plane-wave PAW program VASP 6.6.1 (a patched build), with the tensors as in Szász, Hornos, Marsman and Gali (Phys. Rev. B 88, 075202). Each is under its method's name: the screened hybrid HSE06; DD-PBE0, an unscreened hybrid with a share of 1/ε∞ = 0.417 of exact exchange (with ε∞ from r²SCAN in our DFT code); the meta-GGA r²SCAN; or the GGA PBEsol. With less exact exchange a trapped carrier tends to spread further. The cell has 144 sites, on r²SCAN's lattice from our DFT code, with the Γ point alone, a cutoff of 405 eV and the PAW files Ge_d_GW, Mg_pv, O and Si_GW. The starting structure and the spin came from an earlier search over sites, shapes and spins, in r²SCAN and HSE06 in our DFT code. HSE06 relaxed it at that spin, aiming at forces under 0.05 eV/Å. Each method was then made self-consistent at that one structure and spin, from HSE06's orbitals. The contact term includes VASP's perturbative term for the core's polarisation at O, which VASP finds with a GGA's potential in every method. It leaves out the frozen core's polarisation at Ge, Mg and Si. The calculation is scalar-relativistic, with no spin–orbit coupling, and so has no g shift and no orbital term. It has no vibrations either. Nuclear spins, moments and abundances are from EasySpin's table, after Stone (IAEA INDC(NDS)-0658 and 0650).", "lab_check": "For nuclei other than transition-metal guests' own, the method passed its check against 73 measured couplings of 45 centres: HSE06's median error in a coupling's size was 7%, with 65 within 30%. DD-PBE0's was 7%, r²SCAN's 10% and PBEsol's 19%. HSE06's median error in 16 measured quadrupole couplings' sizes was 8%, and 58 of 71 centres had the point group of their source's model. Signs weren't checked, and many of the measured values were read from abstracts or from others' tables. Another 8 measured centres have no finished calculation.", "known_error": "In tests in HSE06 on a few centres, the largest coupling of the atom with the most spin changed by up to 7% in a cell twice as large (5 centres, in SiC, AlN, Si₃N₄ and HfO₂), by up to 3% with a higher cutoff and finer grids (9 centres), and by under 1% when relaxed further (10). In the first two of those tests, weaker couplings changed by up to 11% and 6%. All of those were at the Γ point. For five more centres in smaller cells of InGaZnO₄, In₂O₃ and ZnO, three of them at a mean-value point, the higher cutoff and finer grids changed none by over 4%. In narrower gaps the spin reaches further, and the errors are larger: for Se⁺ in Si, in PBEsol, 512 sites on a mesh changed the nearest Si's coupling by about 20%, and a weaker one by over a factor of two. Each PAW file was tested on a few small radicals or free ions, against all-electron X2C in PySCF in the same functional, with the coupling's operator by our own code. Each isotope below has VASP's error in a for the worst test with s-like spin, and for the worst with pure p or d spin, whose a comes from polarisation alone, where there was such a test. Those errors are percentages of the all-electron HSE06 value, and a positive one lies on the side away from zero. With p or d spin, much of r²SCAN's and PBEsol's difference from HSE06 in a is this error in the core's treatment, so b and the atoms' spins compare the functionals more fairly. The field gradients weren't tested in that way. Quadrupole couplings of B, Zn, Ga, Ge and In may be somewhat off. Searching 61 defects again, with three times the random moves, found a lower state at 7 of their 183 stable charges (4%).", "definitions": "Couplings are for H = S·A·I, with the state's whole spin S, and include the sign of the isotope's magnetic moment. The isotropic part a is the contact term. The axial part b is half of the dipolar principal value of largest size, so an axial tensor has a + 2b along its axis and a − b across it. At g = 2, 28.0 MHz splits a line by 1 mT. Vzz is the electric field gradient's principal value of largest size, and η is |Vxx − Vyy|/|Vzz|. In the methods other than HSE06, b and Vzz are from the principal values whose axes lie nearest to HSE06's. An atom's spin is the net spin, in electrons, of all the space that is nearer to it than to any other atom, so a vacancy's is shared among its neighbours. The parts by angular momentum are those within its PAW sphere, which misses much of a diffuse orbital and can take in some of a neighbour's. Places are in Å from the defect's middle. They and the axes are in the Cartesian frame of the primitive cell below. A small v is a vacancy.", "notes": ["DD-PBE0 gathers the spin more tightly, and has a force of 1.0 eV/Å at this structure. In a host that screens so weakly HSE06 can still spread a hole too far."], "structure_in_HSE06": {"in_words": "One Mg lies 0.44 Å from a 4-fold site of Si, with 4 O at 1.83 to 1.97 Å. One Ge lies on a 4-fold site of Si, with 4 O at 1.73 to 1.74 Å. Those two atoms are 3.30 Å apart.", "atoms_as_element_x_y_z_spin": ["Mg -0.35 1.34 0.90 -0.01", "Ge 0.35 -1.34 -0.90 0.00", "O -0.53 -2.68 -1.52 0.00", "O 1.43 -1.91 0.32 0.00", "O -0.76 -0.13 -0.35 0.56", "O 1.34 -0.72 -2.19 0.02", "O -1.12 2.84 0.18 0.01", "O 1.41 1.31 1.40 0.00", "O -1.46 0.31 2.08 0.39"]}, "spin_on_all_atoms_by_element": {"HSE06": {"Ge": -0.01, "Mg": -0.01, "O": 1.01, "Si": 0.0}, "DD-PBE0": {"Ge": -0.01, "Mg": -0.01, "O": 1.02, "Si": 0.0}, "r²SCAN": {"Ge": -0.01, "Mg": -0.01, "O": 1.02, "Si": 0.0}, "PBEsol": {"Ge": 0.0, "Mg": -0.01, "O": 1.0, "Si": 0.0}}, "isotopes": {"⁷³Ge": {"I": "9/2", "γ/2π_MHz/T": -1.49, "Q_barn": -0.19, "natural_abundance_percent": 7.73, "tests_on_radicals": {"with s-like spin": {"all_electron_a_in_HSE06_MHz": -209, "VASP's_error_percent": {"HSE06": -3, "r²SCAN": -4, "PBEsol": 0}}, "with pure p spin": {"all_electron_a_in_HSE06_MHz": -60.2, "VASP's_error_percent": {"HSE06": -12, "r²SCAN": -18, "PBEsol": 1}}, "VASP's_error_in_b_in_HSE06_percent": -1}}, "²⁵Mg": {"I": "5/2", "γ/2π_MHz/T": -2.608, "Q_barn": 0.199, "natural_abundance_percent": 10.0, "tests_on_radicals": {"with s-like spin": {"all_electron_a_in_HSE06_MHz": -177, "VASP's_error_percent": {"HSE06": 0, "r²SCAN": -6, "PBEsol": 0}}, "VASP's_error_in_b_in_HSE06_percent": 1}}, "¹⁷O": {"I": "5/2", "γ/2π_MHz/T": -5.774, "Q_barn": -0.0256, "natural_abundance_percent": 0.038, "tests_on_radicals": {"with s-like spin": {"all_electron_a_in_HSE06_MHz": -275, "VASP's_error_percent": {"HSE06": 3, "r²SCAN": 15, "PBEsol": 6}}, "with pure p spin": {"all_electron_a_in_HSE06_MHz": -58.8, "VASP's_error_percent": {"HSE06": 5, "r²SCAN": 69, "PBEsol": 19}}, "VASP's_error_in_b_in_HSE06_percent": 2}}, "²⁹Si": {"I": "1/2", "γ/2π_MHz/T": -8.465, "natural_abundance_percent": 4.6832, "tests_on_radicals": {"with s-like spin": {"all_electron_a_in_HSE06_MHz": -416, "VASP's_error_percent": {"HSE06": 1, "r²SCAN": -5, "PBEsol": 2}}, "with pure p spin": {"all_electron_a_in_HSE06_MHz": -145, "VASP's_error_percent": {"HSE06": 3, "r²SCAN": -15, "PBEsol": 8}}, "VASP's_error_in_b_in_HSE06_percent": -1}}}, "about_the_shells": "No symmetry was imposed on the runs. The approximate point group has those of the crystal's operations that keep the nearby atoms within 0.07 Å (0.2 Å in a flexible network, if its bonds match), and the main spins and their couplings within 15%, in HSE06 or on a mesh if one was run. Spins and tensors are averaged over it, since the supercell and its k-point often have less symmetry than the defect. Where they split like nuclei by more than that, the group found is too low. A shell is the nuclei of one element that lie about as far from the defect's middle and whose principal values match within about 5% of the largest, by symmetry or by chance. Its values are their mean, and its place, neighbours and axis are those of one of them. Only the defect's own atoms, those with the most spin and the most strongly coupled are given, and none that lies nearly as close to the defect's image in the next cell. The values are for one frozen structure, whose spin can be gathered on fewer atoms than ESR finds. A real centre that hops or tunnels between like distortions shows their average, and one on another of the host's sites may differ.", "approximate_point_group": "C1", "shells": [{"nucleus": "⁷³Ge", "count": 1, "role": "the defect's own", "place_Å": "0.35 -1.34 -0.90", "from_the_nearest_atom_with_the_most_spin_Å": 1.74, "neighbours": "4 O at 1.73 to 1.74 Å", "spin_on_each_atom": {"HSE06": -0.005, "DD-PBE0": -0.007, "r²SCAN": -0.005, "PBEsol": -0.002}, "spin_in_its_sphere_in_HSE06": {"s": -0.005, "p": -0.008, "d": 0.006}, "isotropic_a_MHz": {"HSE06": 17.1, "DD-PBE0": 21.3, "r²SCAN": 17.0, "PBEsol": 14.0}, "axial_b_MHz": {"HSE06": -0.34, "DD-PBE0": -0.38, "r²SCAN": -0.29, "PBEsol": -0.31}, "principal_values_in_HSE06_MHz": [17.6, 17.3, 16.4], "axis_of_b_in_HSE06": "-0.52 0.73 -0.45", "quadrupole_coupling_eQVzz/h_MHz": {"HSE06": 21.0, "DD-PBE0": 17.5, "r²SCAN": 22.2, "PBEsol": 23.3}, "η_in_HSE06": 0.28}, {"nucleus": "²⁵Mg", "count": 1, "role": "the defect's own", "place_Å": "-0.35 1.34 0.90", "from_the_nearest_atom_with_the_most_spin_Å": 1.97, "neighbours": "4 O at 1.83 to 1.97 Å", "spin_on_each_atom": {"HSE06": -0.009, "DD-PBE0": -0.01, "r²SCAN": -0.009, "PBEsol": -0.006}, "spin_in_its_sphere_in_HSE06": {"s": -0.002, "p": -0.002, "d": -0.001}, "isotropic_a_MHz": {"HSE06": 3.72, "DD-PBE0": 3.96, "r²SCAN": 3.73, "PBEsol": 3.63}, "axial_b_MHz": {"HSE06": 0.13, "DD-PBE0": 0.11, "r²SCAN": 0.08, "PBEsol": 0.1}, "principal_values_in_HSE06_MHz": [3.99, 3.67, 3.51], "axis_of_b_in_HSE06": "0.77 -0.51 0.38", "quadrupole_coupling_eQVzz/h_MHz": {"HSE06": 17.4, "DD-PBE0": 18.2, "r²SCAN": 16.9, "PBEsol": 15.7}, "η_in_HSE06": 0.74}, {"nucleus": "¹⁷O", "count": 1, "role": "the one with the most spin in HSE06", "place_Å": "-0.76 -0.13 -0.35", "neighbours": "1 Ge at 1.74 Å and 1 Mg at 1.97 Å", "spin_on_each_atom": {"HSE06": 0.56, "DD-PBE0": 0.697, "r²SCAN": 0.498, "PBEsol": 0.439}, "spin_in_its_sphere_in_HSE06": {"s": 0.009, "p": 0.458}, "isotropic_a_MHz": {"HSE06": -43.5, "DD-PBE0": -61.7, "r²SCAN": -61.0, "PBEsol": -19.7}, "core's_part_of_a_in_HSE06_MHz": 73.2, "axial_b_MHz": {"HSE06": -86.0, "DD-PBE0": -107, "r²SCAN": -76.1, "PBEsol": -64.6}, "principal_values_in_HSE06_MHz": [-215, 43.3, 41.7], "axis_of_b_in_HSE06": "-0.26 -0.41 0.88", "quadrupole_coupling_eQVzz/h_MHz": {"HSE06": 9.06, "DD-PBE0": 10.5, "r²SCAN": 8.28, "PBEsol": 7.51}, "η_in_HSE06": 0.7}, {"nucleus": "¹⁷O", "count": 1, "place_Å": "-1.46 0.31 2.08", "from_the_nearest_atom_with_the_most_spin_Å": 2.57, "neighbours": "1 Si at 1.61 Å and 1 Mg at 1.92 Å", "spin_on_each_atom": {"HSE06": 0.388, "DD-PBE0": 0.285, "r²SCAN": 0.386, "PBEsol": 0.358}, "spin_in_its_sphere_in_HSE06": {"s": 0.008, "p": 0.324}, "isotropic_a_MHz": {"HSE06": -43.2, "DD-PBE0": -51.0, "r²SCAN": -55.9, "PBEsol": -22.4}, "core's_part_of_a_in_HSE06_MHz": 51.2, "axial_b_MHz": {"HSE06": -61.3, "DD-PBE0": -46.9, "r²SCAN": -60.1, "PBEsol": -53.6}, "principal_values_in_HSE06_MHz": [-166, 18.6, 17.7], "axis_of_b_in_HSE06": "0.16 0.46 0.87", "quadrupole_coupling_eQVzz/h_MHz": {"HSE06": -5.96, "DD-PBE0": -4.41, "r²SCAN": -5.73, "PBEsol": -4.93}, "η_in_HSE06": 0.85}, {"nucleus": "²⁹Si", "count": 1, "place_Å": "-2.94 0.59 2.63", "from_the_nearest_atom_with_the_most_spin_Å": 3.76, "neighbours": "4 O at 1.61 to 1.63 Å", "spin_on_each_atom": {"HSE06": 0.0, "DD-PBE0": 0.0, "r²SCAN": -0.001, "PBEsol": 0.002}, "spin_in_its_sphere_in_HSE06": {"s": -0.002, "p": -0.003, "d": 0.004}, "isotropic_a_MHz": {"HSE06": 18.4, "DD-PBE0": 13.6, "r²SCAN": 20.5, "PBEsol": 17.0}, "axial_b_MHz": {"HSE06": -1.52, "DD-PBE0": -1.38, "r²SCAN": -1.33, "PBEsol": -1.26}, "principal_values_in_HSE06_MHz": [20.1, 19.8, 15.4], "axis_of_b_in_HSE06": "1.00 -0.07 -0.02"}, {"nucleus": "¹⁷O", "count": 1, "place_Å": "-2.88 1.73 3.79", "from_the_nearest_atom_with_the_most_spin_Å": 5.01, "neighbours": "2 Si at 1.61 to 1.63 Å", "spin_on_each_atom": {"HSE06": 0.026, "DD-PBE0": 0.014, "r²SCAN": 0.035, "PBEsol": 0.039}, "spin_in_its_sphere_in_HSE06": {"p": 0.024}, "isotropic_a_MHz": {"HSE06": -0.67, "DD-PBE0": -0.78, "r²SCAN": -2.67, "PBEsol": -0.1}, "core's_part_of_a_in_HSE06_MHz": 4.03, "axial_b_MHz": {"HSE06": -4.95, "DD-PBE0": -2.96, "r²SCAN": -6.38, "PBEsol": -6.64}, "principal_values_in_HSE06_MHz": [-10.6, 4.31, 4.25], "axis_of_b_in_HSE06": "0.81 -0.41 -0.41", "quadrupole_coupling_eQVzz/h_MHz": {"HSE06": -5.35, "DD-PBE0": -5.56, "r²SCAN": -5.02, "PBEsol": -4.97}, "η_in_HSE06": 0.32}, {"nucleus": "¹⁷O", "count": 1, "place_Å": "1.34 -0.72 -2.19", "from_the_nearest_atom_with_the_most_spin_Å": 2.86, "neighbours": "1 Si at 1.61 Å and 1 Ge at 1.74 Å", "spin_on_each_atom": {"HSE06": 0.022, "DD-PBE0": 0.02, "r²SCAN": 0.026, "PBEsol": 0.028}, "spin_in_its_sphere_in_HSE06": {"p": 0.02}, "isotropic_a_MHz": {"HSE06": -0.07, "DD-PBE0": -0.94, "r²SCAN": -1.3, "PBEsol": 0.21}, "core's_part_of_a_in_HSE06_MHz": 3.48, "axial_b_MHz": {"HSE06": -4.38, "DD-PBE0": -4.24, "r²SCAN": -5.0, "PBEsol": -4.93}, "principal_values_in_HSE06_MHz": [-8.82, 4.36, 4.25], "axis_of_b_in_HSE06": "0.77 -0.38 -0.51", "quadrupole_coupling_eQVzz/h_MHz": {"HSE06": -6.72, "DD-PBE0": -6.87, "r²SCAN": -6.39, "PBEsol": -6.37}, "η_in_HSE06": 0.36}, {"nucleus": "²⁹Si", "count": 1, "place_Å": "-1.98 2.91 4.41", "from_the_nearest_atom_with_the_most_spin_Å": 5.78, "neighbours": "4 O at 1.61 to 1.62 Å", "spin_on_each_atom": {"HSE06": 0.0, "DD-PBE0": 0.0, "r²SCAN": 0.0, "PBEsol": 0.0}, "isotropic_a_MHz": {"HSE06": 1.06, "DD-PBE0": 0.7, "r²SCAN": 1.47, "PBEsol": 1.25}, "axial_b_MHz": {"HSE06": -0.22, "DD-PBE0": -0.17, "r²SCAN": -0.24, "PBEsol": -0.25}, "principal_values_in_HSE06_MHz": [1.31, 1.23, 0.63], "axis_of_b_in_HSE06": "-0.17 0.72 0.67"}], "agreement_between_methods": {"about": "Each is against HSE06. The overlap is 1 − Σ|s − s′|/Σ(|s| + |s′|) over all atoms, and is 1 where their spins are the same. The counts and the mean are over the shells above that have a principal value of 5 MHz or more in HSE06, and the mean is of the changes' sizes, in the principal value whose axis lies nearest to that of HSE06's largest.", "DD-PBE0": {"overlap_of_the_atoms'_spins": 0.87, "shells_with_the_same_sign_of_a": "6 of 6", "same_strongest_shell": true, "mean_change_in_the_largest_principal_value_percent": 22}, "r²SCAN": {"overlap_of_the_atoms'_spins": 0.94, "shells_with_the_same_sign_of_a": "6 of 6", "same_strongest_shell": true, "mean_change_in_the_largest_principal_value_percent": 15}, "PBEsol": {"overlap_of_the_atoms'_spins": 0.85, "shells_with_the_same_sign_of_a": "5 of 6", "same_strongest_shell": true, "mean_change_in_the_largest_principal_value_percent": 20}}, "host_crystal": {"space_group": "P3_221", "primitive_cell_Å": ["4.9192 0.0000 0.0000", "-2.4596 4.2602 0.0000", "0.0000 0.0000 5.4160"], "supercell_matrix": [[-2, 1, 0], [-2, -3, 0], [2, 1, 2]], "nearest_image_Å": 13}, "run_times": ["a rough start in PBEsol or PBEsol+U, an HSE06 relaxation, and the couplings in HSE06 and then in the three other methods, in VASP (144 atoms): 8,553 s on 16 vCPUs (AMD EPYC)."]}